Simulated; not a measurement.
{"formula": "CsIO3", "space_group": "R3m", "property": "dielectric response", "method": {"name": "r²SCAN perturbation theory, at 0 K", "program": "dft", "known_error": "In our tests against measurements, in r²SCAN, electronic permittivities of main-group and closed-shell compounds were typically 4% too high (65 crystals), and static ones under 20 were 4% off (85, mostly measured at room temperature)."}, "notes": ["The indices and the reflectance, at normal incidence, hold well below the gap and above the vibrations, and the polarisability is by Clausius and Mossotti's relation. A single permittivity is a mean over directions, and the single index and the reflectance follow from the mean electronic permittivity. The principal indices are listed lowest first, and the birefringence is their spread.", "Tensors have x along a and y in the plane of a and b, and a Born tensor is that of the atom at its site's listed position, with a row for each direction of the field.", "The listed frequencies are harmonic, at Γ and transverse, with each degenerate set given once. Stability away from Γ wasn't calculated.", "The static permittivity is for a cell that keeps its shape, so it leaves out any part from a piezoelectric strain.", "The values leave out spin–orbit coupling.", "The remaining notes are on the crystal's structure and ground state.", "The gap in r²SCAN is typically 20 to 30% too narrow, by our tests.", "With spin–orbit coupling a gap in r²SCAN is usually too narrow, so it needn't be nearer the real one than the gap without."], "values": {"static_permittivity": 6.39, "electronic_permittivity": 3.19, "ionic_permittivity": 3.21, "refractive_index": 1.78, "principal_refractive_indices": [1.708, 1.822, 1.822], "birefringence": 0.115, "reflectance_below_the_gap": 0.079, "electronic_polarisability_Å3_per_formula_unit": 10.4, "static_permittivity_tensor": [[6.83, 0, 0], [0, 6.83, 0], [0, 0, 5.51]], "electronic_permittivity_tensor": [[3.32, 0, 0], [0, 3.32, 0], [0, 0, 2.92]], "born_charges_e": [{"site": "Cs", "mean": 1.35, "tensor": [[1.37, 0, 0], [0, 1.37, 0], [0, 0, 1.31]]}, {"site": "I", "mean": 3.23, "tensor": [[3.68, 0, 0], [0, 3.68, 0], [0, 0, 2.34]]}, {"site": "O", "mean": -1.53, "tensor": [[-2.02, 0.59, 0.75], [0.59, -1.34, -0.43], [0.21, -0.12, -1.22]]}], "infrared_active_frequencies_cm-1": [78, 78, 153, 299, 338, 740, 767], "permittivity_that_each_adds": [0.58, 1.28, 0.45, 0.22, 0.24, 0.4, 0.04], "other_optical_frequencies_cm-1": [127], "highest_polar_longitudinal_frequency_cm-1": 806}, "structure": {"cell": {"a": 6.632, "c": 8.122}, "sites": [["Cs", "3a", 0, 0, 0], ["I", "3a", 0, 0, 0.4823], ["O", "9b", 0.1399, 0.8601, 0.3787]], "relaxed_in": "r²SCAN", "starting_structure": "a calculated one from the Open Quantum Materials Database"}, "ground_state": {"method": "r²SCAN", "program": "dft", "energy_above_hull_meV_per_atom": 0, "magnetic_order": "none"}, "notes_on_the_results": {"notes": ["Of the 3.21 that the ions add to the mean permittivity, 1.28 comes from the vibration at 78 cm⁻¹ (kinetic energy 57% Cs, 32% I and 12% O), 0.58 from that at 78 cm⁻¹ (57% Cs, 32% I and 12% O) and 0.45 from that at 153 cm⁻¹ (94% O). The polar vibrations' mean frequency, weighted by what each adds and taken over inverse squares, is 99 cm⁻¹.", "The lowest optical vibration's kinetic energy is 57% Cs, 32% I and 12% O, and the highest one's 92% O."]}, "run_times": {"this_property": ["r²SCAN DFPT Γ-point phonons, permittivity and Born charges with their ground state (5 atoms, 108 k-points, further k-points of its own for the field's response): 24 s on 4 vCPUs (AMD EPYC)."]}}